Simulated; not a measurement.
{"formula": "Zr2Rh4Zn3", "space_group": "C2/m", "property": "plasma frequency and Fermi velocity", "method": {"name": "r²SCAN", "program": "The DFT code and BoltzTraP2 26.3.1", "known_error": "In our tests on 28 metals, its plasma frequencies missed the measured ones by 13% in the median and were mostly too high, most of all in the magnets Fe and FeSn, at 1.7 and 2.6 times the measured."}, "notes": ["BoltzTraP2 interpolated the bands from 424 irreducible k-points. The sums over the Fermi surface are at 300 K, without spin–orbit coupling. The plasma frequency is Drude's, unscreened. All electrons are taken to have one mean free path λ, which isn't calculated. Correlations that make electrons heavier are left out."], "structure": {"cell": {"a": 7.651, "b": 4.347, "c": 8.296, "beta": 91.99}, "sites": [["Zr", "4i", 0.3263, 0, 0.7799], ["Rh", "4i", 0.0112, 0, 0.3331], ["Rh", "4i", 0.3377, 0, 0.1065], ["Zn", "2a", 0, 0, 0], ["Zn", "4i", 0.3427, 0, 0.4329]], "relaxed_in": "r²SCAN", "starting_structure": "a calculated one from the Alexandria database"}, "values": {"plasma_frequency_eV": 3.81, "rms_fermi_velocity_1e5_m_per_s": 4.51, "resistivity_times_mean_free_path_1e-16_ohm_m2": 16.5, "lowest_plasma_frequency_eV": 3.6, "highest_plasma_frequency_eV": 4.16, "resistivity_times_mean_free_path_along_best_axis_1e-16_ohm_m2": 14.5, "resistivity_times_mean_free_path_along_worst_axis_1e-16_ohm_m2": 18.3}, "ground_state": {"method": "r²SCAN", "program": "dft", "energy_above_hull_meV_per_atom": 77, "magnetic_order": "none"}, "notes_on_the_results": {"notes": ["The plasma frequency is 4.16 eV at 9° from c, 3.65 along b and 3.60 at 9° from the normal to the bc plane, with a root mean square of 3.81. On their own k-mesh, these sums have 0.42 states per eV and atom at the Fermi level.", "The resistivity times λ is 14.5 × 10⁻¹⁶ Ω m² at 12° from c, 17.1 along b and 18.3 at 12° from the normal to the bc plane, with a harmonic mean of 16.5."]}, "run_times": {"this_property": ["r²SCAN single point with band energies, 3 runs (9 atoms, 324 k-points): from 11 s (bands at 148 k-points) to 19 s (bands at 320 k-points) on 16 vCPUs (AMD EPYC), summing to 45 s.", "BoltzTraP2, band interpolation and Boltzmann transport, 2 runs (9 atoms, 4 bands): 3 s (148 irreducible k-points) and 4 s (424 irreducible k-points) on 4 vCPUs (AMD EPYC).", "Together these used 12 vCPU-minutes."]}}